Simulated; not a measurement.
{"property": "adsorption energy", "adsorbate": "PH3", "adsorbate_name": "phosphine", "adsorbate_formula": "H3P", "surface": "bare monoclinic HfO₂(-111)", "series": ["Adsorption of the hydrides of Si, P, S and Cl on bare monoclinic HfO₂(-111), changing the element", "Adsorption of the hydrides of group 15 on bare monoclinic HfO₂(-111), changing the element", "Adsorption of the compounds MH3 on bare monoclinic HfO₂(-111), changing the central atom M", "Adsorption of PH3 on bare oxides, changing the oxide", "Adsorption of PH3 on bare HfO₂, changing its form and face", "Adsorption of PH3 on monoclinic HfO₂(-111), changing how the surface is ended"], "definition": "The energy of the slab with one adsorbate, less those of the relaxed clean slab and the free adsorbate, so that a negative one means binding. It has no zero-point, thermal or spin–orbit term.", "method": "Plane-wave PAW DFT, with a dipole correction and Gaussian smearing of 0.01 eV, extrapolated to none. r²SCAN+rVV10 relaxed the slabs at a cutoff of 570 eV with the Γ point. rev-vdW-DF2, RPBE-D3, HSE06-D3 and ωB97M-V are self-consistent single points on those structures, at 510 eV (570 for ωB97M-V). D3 is the dftd3 library's, with zero damping for RPBE and Becke–Johnson damping for HSE06. The free adsorbate is in a box, at Γ. The DFT code's cutoffs are the middle of a smooth edge, and its single points have its search for lower electronic states. The slab's runs have no spin, and that with the adsorbate was tested for a magnetic state.", "slab": "The slab was cut from the bulk crystal, with 3 trilayers, of which the lowest is held. Its back is bare and relaxed. Its cell has 72 O and 36 Hf, and one adsorbate on one side, which is 0.76 per nm².", "search": "The learned potential PET-MAD with D3 proposed poses from 80 starts and 48 further moves. DFT took a few steps in 10 trials, and went on to relax 5. The search was for the whole molecule, and didn't look for its reactions, whose products may lie much lower. Starts were put in contact, so a barrier may lie between the gas and a structure here.", "known_errors": "Against 25 measured energies of small molecules on bare MgO, TiO₂ and ZnO, r²SCAN+rVV10 passed our check. It missed them by 0.12 eV on average (20% of their mean), always binding too strongly, and changes between like cases by 0.08 eV (23%). The other methods' errors in the energies were 9% in rev-vdW-DF2, 17% in RPBE-D3, 24% in HSE06-D3 and 19% in ωB97M-V. None of those adsorbates had P, so this case counts as unchecked. In 76 adsorptions of molecules on silicon and, less often, its oxide and nitride, mostly weak ones, the mean differences from our values corrected to CCSD(T) were 8% (0.05 eV) for r²SCAN+rVV10, 10% for rev-vdW-DF2, 12% for ωB97M-V, 15% for RPBE-D3 and 17% for HSE06-D3. In 70 random cases, two searches that were at least as thorough as this one differed by over 0.05 eV in five (by up to 1.2 eV, or about 50%), and in a sixth only one of them found a minimum with the molecule whole. So a lower structure is missed in a few per cent or more. In 25 cases, 1.3 to 2 times the area moved the energy by 0.02 eV on average (1%), and 0.19 at most. In 27 cases on nine crystalline faces, a slab half as thick again moved it by 0.01 eV on average (1%) and 0.08 at most, but on rutile TiO₂(110) the thickness moved it by up to 0.3 eV (12%).", "adsorption_energy_eV": {"r²SCAN+rVV10": -0.77, "rev-vdW-DF2": -0.68, "RPBE-D3": -0.65, "HSE06-D3": -0.86, "ωB97M-V": -0.76}, "agreement": "The 5 functionals agree on the sign. They span 0.21 eV, or 27% of r²SCAN+rVV10's value.", "log10_of_the_desorption_rate_per_s": {"about": "Only an estimate, which takes the binding energy for the barrier. Its prefactor of 1e15 per second is assumed, and could be off by two or three powers of ten. Each 0.1 eV of error in the energy is about another, and r²SCAN+rVV10 mostly binds too strongly, so the true rate is probably higher, and may lie outside the range. A reaction may come first.", "150 °C": {"r²SCAN+rVV10": 6, "range_over_the_functionals": [5, 7]}, "300 °C": {"r²SCAN+rVV10": 8, "range_over_the_functionals": [7, 9]}}, "in_r²SCAN+rVV10": {"geometry": {"about": "A bond here is a distance within 0.4 Å of the sum of two covalent radii, or 0.3 Å with H.", "binding": "Its P is bonded to 1 Hf of the surface.", "bonds_to_the_surface": {"adsorbate P (which had bonds to 3 H) to surface Hf (which had bonds to 6 O)": {"ang": [2.83], "bond_index_ICOBI": [0.38]}}, "height_of_its_lowest_P_over_the_outermost_O_ang": 1.68, "its_most_changed_bonds_free_and_adsorbed_ang": {"P–H": [[1.419, 1.409], [1.419, 1.41], [1.419, 1.413]]}, "angles_free_and_adsorbed_deg": {"at its bonded P": [[92.8, 92.8, 92.8], [97.5, 98.9, 99.1]]}, "largest_move_in_the_slab_but_for_H_ang": {"O": 0.08}, "shortest_distance_to_its_periodic_images_ang": 9.98}, "parts_of_the_energy_eV": {"straining_the_slab": 0.09, "straining_the_adsorbate": 0.06, "joining_the_two_in_those_shapes": -0.92}, "rVV10's_term_within_the_whole_eV": -0.18, "bader_charges_e": {"net_on_the_adsorbate's_atoms": 0.08, "at_its_closest_bonds_before_and_after": {"adsorbate P (which had bonds to 3 H)": [1.52, 1.57], "surface Hf (which had bonds to 6 O)": [2.69, 2.68]}}, "dipole_of_the_free_adsorbate_debye": 0.64, "shift_of_the_vacuum_level_on_adsorption_eV": -0.5, "vibrations": {"about": "Harmonic and unscaled. The slab is fixed but for atoms bonded to the adsorbate (unless 6.5 or more times as heavy as their partner), so some modes are partly the slab's. The zero-point change is with all of it fixed. The adsorbed list has only modes with over 12% of their kinetic energy on the adsorbate. Modes against the surface are rough, and those under 100 cm⁻¹ aren't listed.", "free_per_cm": [2404, 2403, 2392, 1132, 1132, 1000], "adsorbed_per_cm": [2467, 2452, 2425, 1123, 1112, 964, 366, 328, 200, 150, 137], "change_of_zero_point_energy_on_adsorption_eV": 0.07}, "other_relaxed_structures": [{"binding": "Its H is near enough to the surface's Hf for a long or partial bond.", "closest_bonds": ["adsorbate H (which had bonds to 1 P) to surface Hf (which had bonds to 6 O), 2.63 Å"], "energy_from_the_same_zero_eV": -0.35}], "structure": {"about": "In Å, from the slab's nearest atom, with z along the outward normal.", "cell_ang": [[11.87, 0.0, 0.0], [-4.945, 11.033, 0.0], [0.0, 0.0, 26.0]], "adsorbate": ["P -1.66 -2.65 1.68", "H -0.83 -1.54 1.94", "H -2.76 -2.29 2.47", "H -1.08 -3.58 2.58"], "nearest_atoms_of_the_slab": ["O 0.00 0.00 0.00", "Hf -2.12 -3.06 -1.08", "O -2.74 -0.92 -0.52", "O -0.09 -2.48 -1.17", "O -3.32 -4.63 -0.45", "O -0.88 -4.80 -0.95", "Hf -1.51 0.89 -0.91", "Hf 1.09 -0.81 -1.44", "O -4.13 -2.58 -1.91", "Hf 1.03 -4.26 -1.46"]}}, "orbital_levels_from_the_vacuum_eV": {"about": "A thin slab's edges differ from a thick crystal's, and may be those of either face. An empty level within 1.2 eV of the vacuum is left out.", "r²SCAN+rVV10": {"clean_slab_over_the_whole_zone": {"highest_filled": -6.84, "lowest_empty": -2.36}, "free_adsorbate": {"highest_filled": -6.95}, "clean_slab_on_the_mesh": {"highest_filled": -6.86, "lowest_empty": -2.3}, "with_the_adsorbate_on_the_mesh": {"highest_filled": -6.36, "lowest_empty": -1.82, "shares_of_those_on_the_adsorbate": [0.0, 0.0]}}, "HSE06": {"clean_slab_over_the_whole_zone": {"highest_filled": -7.52, "lowest_empty": -1.91}, "free_adsorbate": {"highest_filled": -7.51}, "with_the_adsorbate_on_the_mesh": {"highest_filled": -7.04, "lowest_empty": -1.43, "shares_of_those_on_the_adsorbate": [0.0, 0.08]}}}, "runs_below": "They are those on the slab with its adsorbate, and any that ran out of memory. The references' had like inputs, and are left out with their warnings. The first steps were stopped after six on purpose, which the DFT code can call a failure.", "run_times": ["search for poses with the learned potential PET-MAD-S 1.6.0 and D3 (112 atoms): 1,386 s on 16 vCPUs (AMD EPYC).", "r²SCAN+rVV10 first steps from several poses in the DFT code, 3 runs (112 atoms): 224 to 548 s each on 8 vCPUs (AMD EPYC).", "r²SCAN+rVV10 relaxation, 3 runs (112 atoms): 48 to 202 s each on 8 vCPUs (AMD EPYC).", "r²SCAN+rVV10 forces at displaced structures, for vibrations, in the DFT code (112 atoms): 1,255 s on 8 vCPUs (AMD EPYC).", "r²SCAN+rVV10 single point, 3 runs (112 atoms): 287 to 390 s each on 8 vCPUs (AMD EPYC).", "rev-vdW-DF2 and RPBE single points (112 atoms): 62 s on 8 vCPUs (AMD EPYC).", "HSE06 single point (112 atoms): 18 s on one H200.", "ωB97M-V single point (112 atoms): 39 s on one H200."]}